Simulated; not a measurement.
{"formula": "LuPt2Si2", "space_group": "P4/nmm", "property": "orbital make-up of the electronic states", "method": {"name": "r²SCAN, with Löwdin's projections of the states", "program": "our DFT code", "known_error": "In our tests on 61 crystals, our DFT code and VASP agreed within 0.05 eV on a centre and 1 point on a share nine times in ten, but another choice of orbitals often changes a share by 10 to 60% of itself, and typically moves a centre by 0.1 eV, or by 0.3 for an early metal's d and 0.7 for a metal's p."}, "notes": ["Our DFT code projects the states on free atoms' orbitals, made orthogonal by Löwdin's method, and our own script averages over energy, so counts and shares are approximate.", "A shell's centre is the mean energy of the middle 80% of its filled states, over all its element's atoms, and its marks are the means around their 10% and 90% points. Its count includes its share of the bonds, so a formally empty shell has one too.", "Energies are from the Fermi level, and states are counted down to −12 eV, or −17 for Lu 5d and Si 3p. A shell may have gaps between its marks, so its centre is a mean and needn't be a level. Weight in a distant band can pull a mark far out, and the centre too.", "Densities of states are of both spins, and are converged to about 5%, except beside narrow peaks and in dips. Those at the Fermi level are averaged over about 0.1 eV, so beside a steep edge they take in its tail.", "The rest of the states lies in shells that aren't named, such as most elements' outer s, or in no orbital, as between the atoms. Most metals' empty p shells aren't projected on, so their neighbours' counts and shares take in part of that weight.", "The d shell of Lu is wide enough to take in part of the neighbours' states, so its weight in the filled states and at the Fermi level can be too high.", "r²SCAN puts Lu's filled 4f levels too high, so their centre is too shallow.", "These states are calculated without spin–orbit coupling, which would split Lu 4f and Pt 5d."], "structure": {"origin_choice": 2, "cell": {"a": 4.091, "c": 10}, "sites": [["Lu", "2c", 0.25, 0.25, 0.2489], ["Pt", "2a", 0.75, 0.25, 0], ["Pt", "2c", 0.25, 0.25, 0.6279], ["Si", "2b", 0.75, 0.25, 0.5], ["Si", "2c", 0.25, 0.25, 0.8632]], "relaxed_in": "r²SCAN", "starting_structure": "a calculated one from the Open Quantum Materials Database"}, "values": {"filled_shells": {"Lu 5d": {"electrons_per_atom": 2.2, "centre_eV": -3.31, "lower_mark_eV": -9.0, "upper_mark_eV": -0.4}, "Lu 4f": {"electrons_per_atom": 14.0, "centre_eV": -5.45, "lower_mark_eV": -5.5, "upper_mark_eV": -5.3}, "Pt 5d": {"electrons_per_atom": 8.9, "centre_eV": -4.8, "lower_mark_eV": -7.0, "upper_mark_eV": -2.4}, "Si 3p": {"electrons_per_atom": 2.9, "centre_eV": -4.62, "lower_mark_eV": -8.0, "upper_mark_eV": -0.9}}, "states_at_the_fermi_level_per_eV_per_atom": 0.45, "mean_states_per_eV_per_atom_in_ranges_from_the_fermi_level": {"−1.5 to 0 eV": 0.41, "−0.3 to 0 eV": 0.49, "0 to 0.3 eV": 0.41, "0 to 1.5 eV": 0.31}, "shares_at_the_fermi_level_percent": {"Pt 5d": 34, "Si 3p": 27, "Lu 5d": 26, "the rest": 13}, "states_at_the_fermi_level_per_eV_per_atom_of_its_element": {"Lu 5d": 0.58, "Lu 4f": 0.002, "Pt 5d": 0.39, "Si 3p": 0.31}}, "ground_state": {"method": "r²SCAN", "program": "our DFT code", "energy_above_hull_meV_per_atom": 0, "magnetic_order": "none"}, "notes_on_the_results": {"notes": ["Within 1.5 eV of the Fermi level the density of states, per eV and atom and averaged over about 0.1 eV, is highest (0.56) at −1.30 eV. Within 1.5 eV of the Fermi level it is lowest (0.25) at +0.70 eV."]}, "run_times": {"this_property": ["Our DFT code, r²SCAN single point with density of states (10 atoms, 324 k-points, 1,792-point k-mesh for the density of states): 18 s on 16 vCPUs (AMD EPYC)."]}}